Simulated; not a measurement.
{"formula": "V3Mn8Ga", "space_group": "P3m1", "property": "electric field gradients and quadrupole couplings", "method": {"name": "r²SCAN", "program": "dft", "known_error": "In our tests on 74 crystals, none a known magnet or with a U, 83 quadrupole couplings lay typically 10% from the measured ones, but small ones can be far off, and in four salts with nearly degenerate d orbitals Fe's Mössbauer splittings were mostly 1.6 to 3 times too large."}, "notes": ["The gradients are for atoms at rest. Vzz is the tensor's principal value of largest size. A coupling is the size of eQVzz/h, for the isotope's tabulated quadrupole moment Q (Stone, IAEA, INDC(NDS)-0833, 2021). A site's number counts its element's sites in the structure's order.", "The gradients are those of the magnetic state, whose order, uneven filling of the orbitals or slight distortion can give a site a gradient or an asymmetry that the structure's symmetry forbids. Where it makes a site's atoms differ, the largest is given. An NQR line leaves out the hyperfine field of that order, which would split it.", "The remaining notes are on the crystal's structure and ground state.", "r²SCAN can give a metal moments that are too large, or that the real one lacks, and can choose the wrong order."], "caution": "Some of these results are doubtful; see the notes after them.", "values": {"sites": {"V1": {"Vzz_1e21_V_per_m2": -2.91, "asymmetry": 0.0, "isotope": "51V", "quadrupole_coupling_size_MHz": 3.65, "highest_NQR_line_MHz": 0.783}, "V2": {"Vzz_1e21_V_per_m2": -3.48, "asymmetry": 0.0, "isotope": "51V", "quadrupole_coupling_size_MHz": 4.38, "highest_NQR_line_MHz": 0.939}, "V3": {"Vzz_1e21_V_per_m2": -1.82, "asymmetry": 0.0, "isotope": "51V", "quadrupole_coupling_size_MHz": 2.29, "highest_NQR_line_MHz": 0.49}, "Mn1": {"Vzz_1e21_V_per_m2": -3.1, "asymmetry": 0.0, "isotope": "55Mn", "quadrupole_coupling_size_MHz": 24.7, "highest_NQR_line_MHz": 7.41}, "Mn2": {"Vzz_1e21_V_per_m2": -5.16, "asymmetry": 0.0, "isotope": "55Mn", "quadrupole_coupling_size_MHz": 41.1, "highest_NQR_line_MHz": 12.3}, "Mn3": {"Vzz_1e21_V_per_m2": -4.93, "asymmetry": 0.85, "isotope": "55Mn", "quadrupole_coupling_size_MHz": 39.3, "highest_NQR_line_MHz": 10.7}, "Mn4": {"Vzz_1e21_V_per_m2": -5.65, "asymmetry": 0.16, "isotope": "55Mn", "quadrupole_coupling_size_MHz": 45.1, "highest_NQR_line_MHz": 13.5}, "Ga": {"Vzz_1e21_V_per_m2": -3.33, "asymmetry": 0.0, "Vzz_axis": "along c (towards a neighbouring V)", "isotope": "69Ga", "quadrupole_coupling_size_MHz": 13.8, "highest_NQR_line_MHz": 6.89}}}, "structure": {"cell": {"a": 4.916, "c": 7.606}, "sites": [["V", "1a", 0, 0, 0], ["V", "1a", 0, 0, 0.385], ["V", "1b", "1/3", "2/3", 0.5098], ["Mn", "1c", "2/3", "1/3", 0.4337], ["Mn", "1c", "2/3", "1/3", 0.9385], ["Mn", "3d", 0.4933, 0.5067, 0.1892], ["Mn", "3d", 0.8388, 0.1612, 0.686], ["Ga", "1b", "1/3", "2/3", 0.8759]], "relaxed_in": "r²SCAN", "starting_structure": "a guess, made by putting other elements into a structure that a learned potential had relaxed, and scaling its cell"}, "ground_state": {"method": "r²SCAN", "program": "dft", "energy_above_hull_meV_per_atom": 261, "magnetic_order": "ferrimagnetic"}, "notes_on_the_results": {"notes": ["By Löwdin's projections, Ga's p orbital along the axis of Vzz holds 1.01 electrons, and the two across it 0.96 each on average. These counts move charge from anions to cations, so they compare only between sites with like neighbours, and to about 0.03 electron. In our tests an imbalance of under 0.2 electron followed the gradient poorly.", "At V1, V2, V3, Mn1, Mn2, Mn3 and Mn4, a coarser mesh of k-points may change the gradient by up to a quarter, or by 0.04 × 10²¹ V/m² where it is small.", "Where the asymmetry is near 1, Vzz's sign and axis say little."]}, "run_times": {"this_property": ["r²SCAN single point with electric field gradients, 2 runs (12 atoms, spin-polarised): 1.9 min (1,521 k-points) and 1.9 min (700 k-points) on 16 vCPUs.", "r²SCAN single point (12 atoms, 700 k-points, spin-polarised): 70 s on 16 vCPUs (AMD EPYC).", "Together these used 78 vCPU-minutes."]}}